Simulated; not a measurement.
{"formula": "SnO(SO4)", "space_group": "C2/c", "property": "quasiparticle band gap", "method": {"name": "G₀W₀ from r²SCAN, without phonons or spin–orbit coupling, but for the values that name the coupling", "program": "dft", "known_error": "In our tests on 25 oxides such as SnO₂, CaO and LaAlO₃, G₀W₀ from r²SCAN missed 12 measured band gaps by 0.4 eV on average, either way, and lay 0.3 above 13 edges of absorption."}, "notes": ["For the gap with spin–orbit coupling, each band edge is moved as the coupling moves it in r²SCAN.", "Excitons absorb light below this gap: by some tens of meV in a covalent semiconductor, by up to several tenths of an eV in an oxide, and by 1 to 4 eV where molecular ions or separate groups, such as NO₂⁻ or VO₄³⁻, hold them.", "The DFT code gives the quasiparticle levels, and our own scripts extrapolate them in plane waves and k-points and interpolate them onto a denser mesh of k-points.", "Coordinates of k are in the reciprocal axes of the conventional cell."], "caution": "Some of these results are doubtful; see the notes after them.", "structure": {"cell": {"a": 6.978, "b": 8.288, "c": 7.085, "beta": 115.76}, "sites": [["Sn", "4a", 0, 0, 0], ["S", "4e", 0, 0.3361, 0.25], ["O", "4e", 0, 0.9103, 0.25], ["O", "8f", 0.0891, 0.2345, 0.1355], ["O", "8f", 0.1696, 0.4394, 0.4004]], "relaxed_in": "r²SCAN", "starting_structure": "a calculated one from the Alexandria database"}, "values": {"band_gap_eV": 6.04, "gap_type": "indirect, but nearly direct", "valence_top_at": "zone-boundary point k = (0.5, 0.5, 0)", "conduction_bottom_at": "Γ", "least_direct_gap_eV": 6.07, "least_direct_gap_at": "Γ", "numerical_error_eV": 0.06, "quasiparticle_weight_at_valence_top": 0.77, "quasiparticle_weight_at_conduction_bottom": 0.84, "gap_between_the_same_states_in_r²SCAN_eV": 3.74, "gap_between_the_same_states_with_bare_exchange_eV": 14.0, "band_gap_with_spin_orbit_eV": 6.05, "least_direct_gap_with_spin_orbit_eV": 6.08}, "ground_state": {"method": "r²SCAN", "program": "dft", "energy_above_hull_meV_per_atom": 24, "band_gap_eV": 3.74, "band_gap_with_spin_orbit_eV": 3.75, "magnetic_order": "none"}, "notes_on_the_results": {"notes": ["Other k-points, in another valley or along a flat band, lie so near an edge in energy that whether the gap is direct is too close to tell. Taken at face value, the valence band is 0.01 eV lower at a point near k = (0.5, 0.13, 0) than at the zone-boundary point k = (0.5, 0.5, 0).", "On 30 k-points, with the screening and the empty bands cut off at 100 eV, G₀W₀'s gap is an unconverged 5.84 eV. Extrapolating the mesh, from 16 and 30 points, changes that by −0.02 eV. Extrapolating the basis, by runs with harder PAW files and cutoffs of up to 260 eV on a coarser mesh, and by a remainder that is fitted to higher cutoffs in small cells, changes it by +0.22 eV. An edge lies between the mesh's points, where the correction is interpolated. The numerical error is about ±0.06 eV, mostly from the basis.", "Spin–orbit coupling changes r²SCAN's gap by under 0.02 eV."]}, "run_times": {"this_property": ["G₀W₀@r²SCAN quasiparticle energies with their ground state, 4 runs (14 atoms): from 16 s (3 k-points, 469 bands, 100 eV screening cutoff) to 57 s (16 k-points, 469 bands, 100 eV screening cutoff) on 4 vCPUs (Intel Xeon), summing to 2.5 min.", "G₀W₀@r²SCAN quasiparticle energies with their ground state, 2 runs (14 atoms): 15 s (3 k-points, 1,814 bands, 260 eV screening cutoff) and 27 s (30 k-points, 469 bands, 100 eV screening cutoff) on 16 vCPUs (Intel Xeon).", "r²SCAN single point with band energies (14 atoms, 63 k-points, bands at 14 k-points): 12 s on 4 vCPUs (Intel Xeon).", "r²SCAN+SOC single point with band energies (14 atoms, 63 k-points, with a search for the band edges over many further k-points): 18 s on 16 vCPUs (Intel Xeon).", "Together these used 27 vCPU-minutes."]}}